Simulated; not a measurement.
{"series": "Ions by the loss of X from BX, in the gas", "what_changes": "the ligand X", "about": "These values are gathered from the members' own records, and the series may have further members that aren't given here. A pair of members is compared in the methods that have both. The methods disagree on it if two put it in opposite orders, each by more than any stated margin, and it's otherwise too close to tell if one is within that margin. Signs are counted likewise. A percentage is null where the mean size is within the margin. Agreement between methods doesn't show that they're right.", "quantities": [{"quantity": "the threshold at 0 K of dissociative attachment, with the electron on what is lost, in eV", "methods_and_checks": ["A threshold is the least energy that an electron has to bring for the parts at rest, with no barrier or resonance calculated, and a negative one means that the step gives out energy. Single points in PySCF, in a triple-zeta basis with diffuse functions (quadruple zeta for CCSD(T)), on ωB97X-D3(BJ) structures, with a shared spin–orbit shift and, unless the value is vertical, zero-point energy. A member may never have been made. Each ion has the lowest form that any start reached. Other isomers weren't searched for, and may lie lower. Thresholds of attachment aren't checked against measurements."], "members": [{"member": "e⁻ + BH → B + H⁻ (X = H)", "ωB97M-V": 2.78, "PBE0-D3(BJ)": 2.76, "r²SCAN-D4": 2.61, "B2GP-PLYP-D3(BJ)": 2.89, "CCSD(T)": 2.78}, {"member": "e⁻ + BMe → B + CH3⁻ (X = Me)", "ωB97M-V": 4.0, "PBE0-D3(BJ)": 3.99, "r²SCAN-D4": 3.86, "B2GP-PLYP-D3(BJ)": 3.88, "CCSD(T)": 3.83}, {"member": "e⁻ + BEt → B + C2H5⁻ (X = Et)", "ωB97M-V": 4.08, "PBE0-D3(BJ)": 4.07, "r²SCAN-D4": 3.93, "B2GP-PLYP-D3(BJ)": 3.98, "CCSD(T)": 3.92}, {"member": "e⁻ + B(CF3) → B + CF3⁻ (X = CF3, trifluoromethyl)", "ωB97M-V": 1.62, "PBE0-D3(BJ)": 1.69, "r²SCAN-D4": 1.54, "B2GP-PLYP-D3(BJ)": 1.57, "CCSD(T)": 1.61}, {"member": "e⁻ + B(vinyl) → B + C2H3⁻ (X = vinyl, vinyl)", "ωB97M-V": 3.65, "PBE0-D3(BJ)": 3.69, "r²SCAN-D4": 3.56, "B2GP-PLYP-D3(BJ)": 3.61, "CCSD(T)": 3.55}, {"member": "e⁻ + B(SiH3) → B + SiH3⁻ (X = SiH3, silyl)", "note": "B(SiH3) keeps 1 imaginary mode, of up to 205i cm⁻¹, which pushing the atoms that way didn't remove.", "ωB97M-V": 1.13, "PBE0-D3(BJ)": 1.15, "r²SCAN-D4": 1.23, "B2GP-PLYP-D3(BJ)": 1.18, "CCSD(T)": 1.15}, {"member": "e⁻ + BF → B + F⁻ (X = F)", "ωB97M-V": 4.55, "PBE0-D3(BJ)": 4.45, "r²SCAN-D4": 4.44, "B2GP-PLYP-D3(BJ)": 4.36, "CCSD(T)": 4.41}, {"member": "e⁻ + BCl → B + Cl⁻ (X = Cl)", "ωB97M-V": 1.75, "PBE0-D3(BJ)": 1.73, "r²SCAN-D4": 1.68, "B2GP-PLYP-D3(BJ)": 1.62, "CCSD(T)": 1.68}, {"member": "e⁻ + BBr → B + Br⁻ (X = Br)", "ωB97M-V": 1.14, "PBE0-D3(BJ)": 1.15, "r²SCAN-D4": 1.12, "B2GP-PLYP-D3(BJ)": 1.03, "CCSD(T)": 1.06}, {"member": "e⁻ + BI → B + I⁻ (X = I)", "ωB97M-V": 0.43, "PBE0-D3(BJ)": 0.51, "r²SCAN-D4": 0.47, "B2GP-PLYP-D3(BJ)": 0.4, "CCSD(T)": 0.41}, {"member": "e⁻ + B(NH2) → B + NH2⁻ (X = NH2, amido)", "ωB97M-V": 5.03, "PBE0-D3(BJ)": 5.0, "r²SCAN-D4": 4.89, "B2GP-PLYP-D3(BJ)": 4.86, "CCSD(T)": 4.78}, {"member": "e⁻ + B(NMe2) → B + NMe2⁻ (X = NMe2, dimethylamido)", "ωB97M-V": 4.79, "PBE0-D3(BJ)": 4.7, "r²SCAN-D4": 4.57, "B2GP-PLYP-D3(BJ)": 4.68, "CCSD(T)": 4.62}, {"member": "e⁻ + B(OH) → B + OH⁻ (X = OH, hydroxo)", "ωB97M-V": 5.14, "PBE0-D3(BJ)": 5.09, "r²SCAN-D4": 5.02, "B2GP-PLYP-D3(BJ)": 4.94, "CCSD(T)": 4.9}, {"member": "e⁻ + B(OMe) → B + OCH3⁻ (X = OMe, methoxo)", "ωB97M-V": 4.85, "PBE0-D3(BJ)": 4.73, "r²SCAN-D4": 4.66, "B2GP-PLYP-D3(BJ)": 4.72, "CCSD(T)": 4.67}, {"member": "e⁻ + B(OEt) → B + OEt⁻ (X = OEt, ethoxo)", "ωB97M-V": 4.74, "PBE0-D3(BJ)": 4.63, "r²SCAN-D4": 4.53, "B2GP-PLYP-D3(BJ)": 4.6, "CCSD(T)": 4.54}, {"member": "e⁻ + B(OiPr) → B + OiPr⁻ (X = OiPr, isopropoxo)", "ωB97M-V": 4.68, "PBE0-D3(BJ)": 4.58, "r²SCAN-D4": 4.47, "B2GP-PLYP-D3(BJ)": 4.54, "CCSD(T)": 4.46}, {"member": "e⁻ + B(SH) → B + SH⁻ (X = SH, sulfanyl)", "ωB97M-V": 1.91, "PBE0-D3(BJ)": 1.92, "r²SCAN-D4": 1.86, "B2GP-PLYP-D3(BJ)": 1.82, "CCSD(T)": 1.82}], "agreement": {"margin": 0.05, "all methods": {"on_each_member's_sign": {"agree": 17, "disagree": 0}, "on_each_pair's_order": {"agree": 130, "disagree": 0, "too_close_to_tell": 6}}, "PBE0-D3(BJ) against ωB97M-V": {"on_each_member's_sign": {"agree": 17, "disagree": 0}, "on_each_pair's_order": {"agree": 131, "disagree": 0, "too_close_to_tell": 5}, "mean_difference": -0.0253, "mean_absolute_difference_as_percent_of_the_mean_size": 1.6, "mean_absolute_difference_in_changes_between_members_as_percent_of_their_mean_size": 3.9}, "r²SCAN-D4 against ωB97M-V": {"on_each_member's_sign": {"agree": 17, "disagree": 0}, "on_each_pair's_order": {"agree": 133, "disagree": 0, "too_close_to_tell": 3}, "mean_difference": -0.108, "mean_absolute_difference_as_percent_of_the_mean_size": 3.7, "mean_absolute_difference_in_changes_between_members_as_percent_of_their_mean_size": 5.4}, "B2GP-PLYP-D3(BJ) against ωB97M-V": {"on_each_member's_sign": {"agree": 17, "disagree": 0}, "on_each_pair's_order": {"agree": 132, "disagree": 0, "too_close_to_tell": 4}, "mean_difference": -0.0935, "mean_absolute_difference_as_percent_of_the_mean_size": 3.4, "mean_absolute_difference_in_changes_between_members_as_percent_of_their_mean_size": 4.8}, "CCSD(T) against ωB97M-V": {"on_each_member's_sign": {"agree": 17, "disagree": 0}, "on_each_pair's_order": {"agree": 132, "disagree": 0, "too_close_to_tell": 4}, "mean_difference": -0.122, "mean_absolute_difference_as_percent_of_the_mean_size": 3.8, "mean_absolute_difference_in_changes_between_members_as_percent_of_their_mean_size": 5.4}}}, {"quantity": "the threshold at 0 K of dissociative ionisation, in eV", "methods_and_checks": ["A threshold is the least energy that an electron has to bring for the parts at rest, with no barrier or resonance calculated, and a negative one means that the step gives out energy. Single points in PySCF, in a triple-zeta basis with diffuse functions (quadruple zeta for CCSD(T)), on ωB97X-D3(BJ) structures, with a shared spin–orbit shift and, unless the value is vertical, zero-point energy. A member may never have been made. Each ion has the lowest form that any start reached. Other isomers weren't searched for, and may lie lower. The check that follows covers only the members that are marked as within it. On 16 measured thresholds of dissociative ionisation (of halomethanes, three hydrides and three carbonyls), ωB97M-V is off by a mean of 0.25 eV (2.1%), which passes the limit of 3% that was set beforehand, as do its trends."], "members": [{"member": "e⁻ + BH → B⁺ + H + 2 e⁻ (X = H)", "ωB97M-V": 11.79, "PBE0-D3(BJ)": 11.99, "r²SCAN-D4": 12.05, "B2GP-PLYP-D3(BJ)": 11.86, "CCSD(T)": 11.73}, {"member": "e⁻ + BMe → B⁺ + CH3 + 2 e⁻ (X = Me)", "ωB97M-V": 12.3, "PBE0-D3(BJ)": 12.56, "r²SCAN-D4": 12.49, "B2GP-PLYP-D3(BJ)": 12.3, "CCSD(T)": 12.12}, {"member": "e⁻ + BEt → B⁺ + C2H5 + 2 e⁻ (X = Et)", "ωB97M-V": 12.08, "PBE0-D3(BJ)": 12.33, "r²SCAN-D4": 12.25, "B2GP-PLYP-D3(BJ)": 12.1, "CCSD(T)": 11.93}, {"member": "e⁻ + B(CF3) → B⁺ + CF3 + 2 e⁻ (X = CF3, trifluoromethyl)", "ωB97M-V": 11.7, "PBE0-D3(BJ)": 11.83, "r²SCAN-D4": 11.81, "B2GP-PLYP-D3(BJ)": 11.68, "CCSD(T)": 11.61}, {"member": "e⁻ + B(vinyl) → B⁺ + C2H3 + 2 e⁻ (X = vinyl, vinyl)", "ωB97M-V": 12.59, "PBE0-D3(BJ)": 12.86, "r²SCAN-D4": 12.79, "B2GP-PLYP-D3(BJ)": 12.67, "CCSD(T)": 12.45}, {"member": "e⁻ + B(SiH3) → B⁺ + SiH3 + 2 e⁻ (X = SiH3, silyl)", "note": "B(SiH3) keeps 1 imaginary mode, of up to 205i cm⁻¹, which pushing the atoms that way didn't remove.", "ωB97M-V": 10.83, "PBE0-D3(BJ)": 11.11, "r²SCAN-D4": 11.27, "B2GP-PLYP-D3(BJ)": 10.88, "CCSD(T)": 10.76}, {"member": "e⁻ + BF → B⁺ + F + 2 e⁻ (X = F)", "ωB97M-V": 16.13, "PBE0-D3(BJ)": 16.32, "r²SCAN-D4": 16.49, "B2GP-PLYP-D3(BJ)": 16.18, "CCSD(T)": 15.99}, {"member": "e⁻ + BCl → B⁺ + Cl + 2 e⁻ (X = Cl)", "ωB97M-V": 13.59, "PBE0-D3(BJ)": 13.89, "r²SCAN-D4": 14.02, "B2GP-PLYP-D3(BJ)": 13.59, "CCSD(T)": 13.44}, {"member": "e⁻ + BBr → B⁺ + Br + 2 e⁻ (X = Br)", "ωB97M-V": 12.62, "PBE0-D3(BJ)": 13.05, "r²SCAN-D4": 13.2, "B2GP-PLYP-D3(BJ)": 12.73, "CCSD(T)": 12.55}, {"member": "e⁻ + BI → B⁺ + I + 2 e⁻ (X = I)", "ωB97M-V": 11.6, "PBE0-D3(BJ)": 12.12, "r²SCAN-D4": 12.24, "B2GP-PLYP-D3(BJ)": 11.77, "CCSD(T)": 11.59}, {"member": "e⁻ + B(NH2) → B⁺ + NH2 + 2 e⁻ (X = NH2, amido)", "ωB97M-V": 13.95, "PBE0-D3(BJ)": 14.18, "r²SCAN-D4": 14.19, "B2GP-PLYP-D3(BJ)": 13.97, "CCSD(T)": 13.73}, {"member": "e⁻ + B(NMe2) → B⁺ + NMe2 + 2 e⁻ (X = NMe2, dimethylamido)", "ωB97M-V": 13.5, "PBE0-D3(BJ)": 13.75, "r²SCAN-D4": 13.73, "B2GP-PLYP-D3(BJ)": 13.6, "CCSD(T)": 13.37}, {"member": "e⁻ + B(OH) → B⁺ + OH + 2 e⁻ (X = OH, hydroxo)", "ωB97M-V": 15.09, "PBE0-D3(BJ)": 15.31, "r²SCAN-D4": 15.4, "B2GP-PLYP-D3(BJ)": 15.14, "CCSD(T)": 14.91}, {"member": "e⁻ + B(OMe) → B⁺ + OCH3 + 2 e⁻ (X = OMe, methoxo)", "ωB97M-V": 14.56, "PBE0-D3(BJ)": 14.75, "r²SCAN-D4": 14.81, "B2GP-PLYP-D3(BJ)": 14.68, "CCSD(T)": 14.44}, {"member": "e⁻ + B(OEt) → B⁺ + OEt + 2 e⁻ (X = OEt, ethoxo)", "note": "OEt keeps 1 imaginary mode, of up to 64i cm⁻¹, which pushing the atoms that way didn't remove.", "ωB97M-V": 14.53, "PBE0-D3(BJ)": 14.73, "r²SCAN-D4": 14.79, "B2GP-PLYP-D3(BJ)": 14.67, "CCSD(T)": 14.43}, {"member": "e⁻ + B(OiPr) → B⁺ + OiPr + 2 e⁻ (X = OiPr, isopropoxo)", "ωB97M-V": 14.65, "PBE0-D3(BJ)": 14.85, "r²SCAN-D4": 14.9, "B2GP-PLYP-D3(BJ)": 14.78, "CCSD(T)": 14.52}, {"member": "e⁻ + B(SH) → B⁺ + SH + 2 e⁻ (X = SH, sulfanyl)", "ωB97M-V": 12.43, "PBE0-D3(BJ)": 12.76, "r²SCAN-D4": 12.83, "B2GP-PLYP-D3(BJ)": 12.46, "CCSD(T)": 12.3}], "agreement": {"margin": 0.05, "all methods": {"on_each_member's_sign": {"agree": 17, "disagree": 0}, "on_each_pair's_order": {"agree": 129, "disagree": 2, "too_close_to_tell": 5}}, "PBE0-D3(BJ) against ωB97M-V": {"on_each_member's_sign": {"agree": 17, "disagree": 0}, "on_each_pair's_order": {"agree": 132, "disagree": 2, "too_close_to_tell": 2}, "mean_difference": 0.262, "mean_absolute_difference_as_percent_of_the_mean_size": 2.0, "mean_absolute_difference_in_changes_between_members_as_percent_of_their_mean_size": 5.8}, "r²SCAN-D4 against ωB97M-V": {"on_each_member's_sign": {"agree": 17, "disagree": 0}, "on_each_pair's_order": {"agree": 130, "disagree": 2, "too_close_to_tell": 4}, "mean_difference": 0.313, "mean_absolute_difference_as_percent_of_the_mean_size": 2.4, "mean_absolute_difference_in_changes_between_members_as_percent_of_their_mean_size": 9.4}, "B2GP-PLYP-D3(BJ) against ωB97M-V": {"on_each_member's_sign": {"agree": 17, "disagree": 0}, "on_each_pair's_order": {"agree": 132, "disagree": 1, "too_close_to_tell": 3}, "mean_difference": 0.0659, "mean_absolute_difference_as_percent_of_the_mean_size": 0.5, "mean_absolute_difference_in_changes_between_members_as_percent_of_their_mean_size": 3.8}, "CCSD(T) against ωB97M-V": {"on_each_member's_sign": {"agree": 17, "disagree": 0}, "on_each_pair's_order": {"agree": 133, "disagree": 0, "too_close_to_tell": 3}, "mean_difference": -0.122, "mean_absolute_difference_as_percent_of_the_mean_size": 0.9, "mean_absolute_difference_in_changes_between_members_as_percent_of_their_mean_size": 3.4}}}, {"quantity": "the threshold at 0 K of dissociative attachment, with the electron on what remains, in eV", "methods_and_checks": ["A threshold is the least energy that an electron has to bring for the parts at rest, with no barrier or resonance calculated, and a negative one means that the step gives out energy. Single points in PySCF, in a triple-zeta basis with diffuse functions (quadruple zeta for CCSD(T)), on ωB97X-D3(BJ) structures, with a shared spin–orbit shift and, unless the value is vertical, zero-point energy. A member may never have been made. Each ion has the lowest form that any start reached. Other isomers weren't searched for, and may lie lower. Thresholds of attachment aren't checked against measurements."], "members": [{"member": "e⁻ + BH → B⁻ + H (X = H)", "ωB97M-V": 3.22, "PBE0-D3(BJ)": 2.88, "r²SCAN-D4": 2.72, "B2GP-PLYP-D3(BJ)": 3.18, "CCSD(T)": 3.24}, {"member": "e⁻ + BMe → B⁻ + CH3 (X = Me)", "ωB97M-V": 3.73, "PBE0-D3(BJ)": 3.45, "r²SCAN-D4": 3.15, "B2GP-PLYP-D3(BJ)": 3.61, "CCSD(T)": 3.63}, {"member": "e⁻ + BEt → B⁻ + C2H5 (X = Et)", "ωB97M-V": 3.51, "PBE0-D3(BJ)": 3.22, "r²SCAN-D4": 2.91, "B2GP-PLYP-D3(BJ)": 3.41, "CCSD(T)": 3.44}, {"member": "e⁻ + B(CF3) → B⁻ + CF3 (X = CF3, trifluoromethyl)", "ωB97M-V": 3.13, "PBE0-D3(BJ)": 2.73, "r²SCAN-D4": 2.47, "B2GP-PLYP-D3(BJ)": 3.0, "CCSD(T)": 3.12}, {"member": "e⁻ + B(vinyl) → B⁻ + C2H3 (X = vinyl, vinyl)", "ωB97M-V": 4.03, "PBE0-D3(BJ)": 3.75, "r²SCAN-D4": 3.45, "B2GP-PLYP-D3(BJ)": 3.99, "CCSD(T)": 3.96}, {"member": "e⁻ + B(SiH3) → B⁻ + SiH3 (X = SiH3, silyl)", "note": "B(SiH3) keeps 1 imaginary mode, of up to 205i cm⁻¹, which pushing the atoms that way didn't remove.", "ωB97M-V": 2.26, "PBE0-D3(BJ)": 2.0, "r²SCAN-D4": 1.93, "B2GP-PLYP-D3(BJ)": 2.19, "CCSD(T)": 2.27}, {"member": "e⁻ + BF → B⁻ + F (X = F)", "ωB97M-V": 7.56, "PBE0-D3(BJ)": 7.21, "r²SCAN-D4": 7.15, "B2GP-PLYP-D3(BJ)": 7.49, "CCSD(T)": 7.5}, {"member": "e⁻ + BCl → B⁻ + Cl (X = Cl)", "ωB97M-V": 5.02, "PBE0-D3(BJ)": 4.78, "r²SCAN-D4": 4.68, "B2GP-PLYP-D3(BJ)": 4.91, "CCSD(T)": 4.95}, {"member": "e⁻ + BBr → B⁻ + Br (X = Br)", "ωB97M-V": 4.05, "PBE0-D3(BJ)": 3.95, "r²SCAN-D4": 3.87, "B2GP-PLYP-D3(BJ)": 4.04, "CCSD(T)": 4.07}, {"member": "e⁻ + BI → B⁻ + I (X = I)", "ωB97M-V": 3.03, "PBE0-D3(BJ)": 3.02, "r²SCAN-D4": 2.9, "B2GP-PLYP-D3(BJ)": 3.09, "CCSD(T)": 3.1}, {"member": "e⁻ + B(NH2) → B⁻ + NH2 (X = NH2, amido)", "ωB97M-V": 5.38, "PBE0-D3(BJ)": 5.08, "r²SCAN-D4": 4.85, "B2GP-PLYP-D3(BJ)": 5.28, "CCSD(T)": 5.25}, {"member": "e⁻ + B(NMe2) → B⁻ + NMe2 (X = NMe2, dimethylamido)", "ωB97M-V": 4.93, "PBE0-D3(BJ)": 4.64, "r²SCAN-D4": 4.4, "B2GP-PLYP-D3(BJ)": 4.91, "CCSD(T)": 4.88}, {"member": "e⁻ + B(OH) → B⁻ + OH (X = OH, hydroxo)", "ωB97M-V": 6.52, "PBE0-D3(BJ)": 6.2, "r²SCAN-D4": 6.06, "B2GP-PLYP-D3(BJ)": 6.45, "CCSD(T)": 6.43}, {"member": "e⁻ + B(OMe) → B⁻ + OCH3 (X = OMe, methoxo)", "ωB97M-V": 5.99, "PBE0-D3(BJ)": 5.64, "r²SCAN-D4": 5.47, "B2GP-PLYP-D3(BJ)": 6.0, "CCSD(T)": 5.95}, {"member": "e⁻ + B(OEt) → B⁻ + OEt (X = OEt, ethoxo)", "note": "OEt keeps 1 imaginary mode, of up to 64i cm⁻¹, which pushing the atoms that way didn't remove.", "ωB97M-V": 5.96, "PBE0-D3(BJ)": 5.62, "r²SCAN-D4": 5.45, "B2GP-PLYP-D3(BJ)": 5.99, "CCSD(T)": 5.94}, {"member": "e⁻ + B(OiPr) → B⁻ + OiPr (X = OiPr, isopropoxo)", "ωB97M-V": 6.08, "PBE0-D3(BJ)": 5.74, "r²SCAN-D4": 5.57, "B2GP-PLYP-D3(BJ)": 6.1, "CCSD(T)": 6.04}, {"member": "e⁻ + B(SH) → B⁻ + SH (X = SH, sulfanyl)", "ωB97M-V": 3.86, "PBE0-D3(BJ)": 3.65, "r²SCAN-D4": 3.49, "B2GP-PLYP-D3(BJ)": 3.77, "CCSD(T)": 3.82}], "agreement": {"margin": 0.05, "all methods": {"on_each_member's_sign": {"agree": 17, "disagree": 0}, "on_each_pair's_order": {"agree": 129, "disagree": 2, "too_close_to_tell": 5}}, "PBE0-D3(BJ) against ωB97M-V": {"on_each_member's_sign": {"agree": 17, "disagree": 0}, "on_each_pair's_order": {"agree": 132, "disagree": 2, "too_close_to_tell": 2}, "mean_difference": -0.276, "mean_absolute_difference_as_percent_of_the_mean_size": 6.0, "mean_absolute_difference_in_changes_between_members_as_percent_of_their_mean_size": 5.8}, "r²SCAN-D4 against ωB97M-V": {"on_each_member's_sign": {"agree": 17, "disagree": 0}, "on_each_pair's_order": {"agree": 130, "disagree": 2, "too_close_to_tell": 4}, "mean_difference": -0.455, "mean_absolute_difference_as_percent_of_the_mean_size": 9.9, "mean_absolute_difference_in_changes_between_members_as_percent_of_their_mean_size": 9.5}, "B2GP-PLYP-D3(BJ) against ωB97M-V": {"on_each_member's_sign": {"agree": 17, "disagree": 0}, "on_each_pair's_order": {"agree": 132, "disagree": 1, "too_close_to_tell": 3}, "mean_difference": -0.05, "mean_absolute_difference_as_percent_of_the_mean_size": 1.4, "mean_absolute_difference_in_changes_between_members_as_percent_of_their_mean_size": 3.9}, "CCSD(T) against ωB97M-V": {"on_each_member's_sign": {"agree": 17, "disagree": 0}, "on_each_pair's_order": {"agree": 133, "disagree": 0, "too_close_to_tell": 3}, "mean_difference": -0.0394, "mean_absolute_difference_as_percent_of_the_mean_size": 1.2, "mean_absolute_difference_in_changes_between_members_as_percent_of_their_mean_size": 3.4}}}]}